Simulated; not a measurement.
{"formula": "BiO(IO3)", "space_group": "Pca2_1", "property": "an insulator's optical gap, which is its quasiparticle gap less the exciton's binding", "method": {"name": "G₀W₀ with the Bethe–Salpeter equation, starting from the crystal as relaxed in r²SCAN+rVV10", "program": "dft", "as_run": ["Optical gap by G₀W₀ and the Bethe–Salpeter equation, in the DFT code, from r²SCAN's states on its structure from r²SCAN+rVV10. Spin–orbit coupling, phonons and the ions' screening are left out."], "by_quantity": ["optical gap: G₀W₀ and the Bethe–Salpeter equation, for the lowest exciton, which may be dark or indirect; estimated for the indirect exciton, with the direct one at 3.88 eV"], "in_general": "The lowest singlet exciton's binding energy is taken off G₀W₀'s gap from r²SCAN, which copper can make 1 eV too low. Spin–orbit coupling, phonons and the ions' screening are left out. The result missed 45 measured optical gaps above 3 eV by 0.4 eV on average, against HSE06's 0.8. It was 0.3 eV too high in d⁰ and f⁰ oxides under 5 eV, probably partly because our basis is incomplete, and averaged 0.3 too low above 5 eV. The DFT code calculates the quasiparticle levels and solves the equation. Our own scripts extrapolate both in k-points and basis, subtract the binding from the gap, and use the Wannier–Mott formula for an exciton that is too wide.", "caveats": ["No parameter was fitted to measurement, but r²SCAN is G₀W₀'s usual start here because it came nearest to measured gaps in tests, which may have included this crystal."]}, "notes": ["Optical gap by G₀W₀ and the Bethe–Salpeter equation, in the DFT code, from r²SCAN's states on its structure from r²SCAN+rVV10. Spin–orbit coupling, phonons and the ions' screening are left out."], "structure": {"cell": {"a": 5.621, "b": 11.016, "c": 5.702}, "sites": [["Bi", "4a", 0.016, 0.1102, 0], ["I", "4a", 0.0021, 0.368, 0.4776], ["O", "4a", 0.1177, 0.2189, 0.3859], ["O", "4a", 0.1531, 0.7017, 0.227], ["O", "4a", 0.2398, 0.001, 0.7359], ["O", "4a", 0.2418, 0.4315, 0.1342]], "relaxed_in": "r²SCAN+rVV10", "starting_structure": "a measured one from the Crystallography Open Database"}, "values": {"optical_gap_by_G₀W₀_and_the_Bethe–Salpeter_equation_in_eV": "3.66 (estimated for the indirect exciton, with the direct one at 3.88 eV)", "energy_of_the_lowest_direct_exciton_by_G₀W₀_and_the_Bethe–Salpeter_equation_in_eV": 3.88, "excess_of_the_least_direct_gap_over_the_band_gap_by_G₀W₀_before_the_exciton_in_eV": 0.21, "binding_energy_of_the_exciton_that_the_optical_gap_counts_in_eV": 0.25, "band_gap_by_G₀W₀_before_the_exciton_in_eV": 3.91, "is_found_to_have_a_dark_or_weak_lowest_exciton_with_no_bright_line_within_0.4_eV_(counted_as_no_if_its_brightness_isn't_calculated)": false}, "notes_on_the_results": {"notes": ["Band gap by G₀W₀: 3.91 eV, indirect, from the zone-boundary point k = (0.5, 0.5, 0) to the zone-boundary point k = (0, 0.5, 0). The least direct gap is 4.13 eV, at the zone-boundary point k = (0, 0.5, 0). Here k is in the reciprocal axes of the conventional cell.", "On r²SCAN's bands, all moved by one shift, the equation binds the lowest singlet exciton by 0.25 eV below the least direct gap, with an electronic permittivity of 4.88 in the random-phase approximation, after numerical corrections to the 0.31 and 0.28 eV that meshes of 40 and 64 k-points give. G₀W₀'s own levels, by a run on a coarse mesh, hardly change that.", "The lowest singlet is bright.", "Optical gap: 3.66 eV, with a numerical error of about 0.10 eV. That is an estimate of the indirect exciton's energy. Only the direct exciton is calculated, which lies at 3.88 eV, and the indirect one is taken to be bound as strongly. Light makes an indirect exciton only with a phonon, so absorption begins weakly.", "Spin–orbit coupling narrows r²SCAN's gap by 0.23 eV, which isn't included."], "on_the_method": {"caveats": ["Optical gap: 3.66 eV, with a numerical error of about 0.10 eV. That is an estimate of the indirect exciton's energy."], "uncertainty_of_the_calculation": {"optical gap": "0.1 eV"}}}, "run_times": {"this_calculation": ["G₀W₀@r²SCAN quasiparticle energies with their ground state, 4 runs (24 atoms): from 15 s (2 k-points, 914 bands, 100 eV screening cutoff) to 67 s (8 k-points, 914 bands, 100 eV screening cutoff) on 4 vCPUs (AMD EPYC), summing to 2.9 min.", "G₀W₀@r²SCAN quasiparticle energies with their ground state, 2 runs (24 atoms): 51 s (18 k-points, 914 bands, 100 eV screening cutoff) and 87 s (2 k-points, 3,489 bands, 260 eV screening cutoff) on 16 vCPUs.", "r²SCAN+rVV10 single point with band energies (24 atoms, 24 k-points, bands at 7 k-points): 17 s on 4 vCPUs (AMD EPYC).", "r²SCAN single point (24 atoms, 24 k-points): 15 s on 4 vCPUs (AMD EPYC).", "r²SCAN single point (24 atoms, 120 k-points): 10 s on 16 vCPUs (AMD EPYC).", "r²SCAN single point with band energies, 6 runs (24 atoms): from 11 s (120 k-points, bands at 1 k-point) to 34 s (120 k-points, bands at 12 k-points) on 16 vCPUs, summing to 1.9 min.", "r²SCAN single point with band energies (24 atoms, 24 k-points, bands at 4 k-points): 13 s on 4 vCPUs (AMD EPYC).", "r²SCAN DFPT permittivity and Born charges with their ground state (24 atoms, 36 k-points, 144-point k-mesh for the field's response in a reduced basis): 3.9 min on 16 vCPUs (Intel Xeon).", "BSE@r²SCAN singlet and triplet excitons with their ground state and RPA screening, 4 runs (24 atoms, 23 valence and 6 conduction bands, 284 empty bands in the screening, 50 eV screening cutoff): from 4.6 min (32 k-points) to 9.3 min (64 k-points) on 16 vCPUs, summing to 26 min.", "BSE@r²SCAN singlet and triplet excitons with their ground state and RPA screening (24 atoms, 32 k-points, 41 valence and 24 conduction bands, 925 empty bands in the screening, 110 eV screening cutoff): 9.7 min on 32 vCPUs (AMD EPYC).", "BSE@G₀W₀@r²SCAN singlet exciton with its quasiparticle energies and ground state (24 atoms, 40 k-points, 23 valence and 6 conduction bands, 802 empty bands in the screening, 100 eV screening cutoff): 59 min on 16 vCPUs (AMD EPYC).", "r²SCAN+SOC single point with band energies (24 atoms, 24 k-points, with a search for the band edges over many further k-points): 33 s on 16 vCPUs (AMD EPYC).", "Together these used 30 vCPU-hours."]}}